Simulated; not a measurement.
{"formula": "Cd2SnSiAs4", "space_group": "I-4", "property": "self-trapping of a carrier as a small polaron", "of": {"carrier": "electron"}, "method": {"name": "r²SCAN+rVV10 supercell at one k-point, searched from several distortions in PBEsol, with the carrier's self-interaction avoided by taking its energy from an orbital of the distorted, neutral cell and its forces from a run with a twentieth of it", "program": "VASP 6.6.1, with our DFT code for the permittivities", "known_error": "In 34 cases in oxides and halides, of which only three were free holes, it agreed with measurement on whether a carrier traps itself."}, "notes": ["A starting distortion around a single atom was calculated for Sn and Cd, and for no other element.", "Only a few of the crystal's bonds and sites were distorted, so a trap elsewhere isn't ruled out.", "The values leave out spin–orbit coupling."], "caution": "The crystal's structure or ground state is in some doubt; see the notes after the results.", "values": {"trapping_energy_eV": 0.0}, "structure": {"cell": {"a": 6, "c": 11.447}, "sites": [["Cd", "2a", 0, 0, 0], ["Cd", "2c", 0, 0.5, 0.25], ["Sn", "2b", 0, 0, 0.5], ["Si", "2d", 0, 0.5, 0.75], ["As", "8g", 0.2279, 0.2697, 0.6333]], "relaxed_in": "r²SCAN+rVV10", "starting_structure": "a calculated one, made by putting other elements into a structure from the Materials Project or the Crystallography Open Database and relaxing it with the learned potential PET-OMat"}, "ground_state": {"method": "r²SCAN+rVV10", "program": "our DFT code", "energy_above_hull_meV_per_atom": 2, "magnetic_order": "none"}, "notes_on_the_results": {"notes": ["The supercell has 48 atoms, and its images lie 11.1 Å apart. In that cell, at one mean-value k-point, away from Γ, VASP relaxed three starting distortions with PBEsol, in which none bound the electron, and then the likeliest of them with r²SCAN+rVV10. In r²SCAN+rVV10, at that k-point, the undistorted cell's lowest empty orbital is 58% on As, 16% on Sn, 16% on Cd and 10% on Si, counting only what lies within spheres about the atoms, which would miss much of it if it is s-like.", "No self-trapped electron was found. From the likeliest starting structure it spread too far to count as localised in both functionals, even when the forces that it exerts on the atoms were artificially increased. So the trapping energy is given as 0. A large polaron, wider than the cell, isn't ruled out.", "The remaining notes are on the crystal's structure and ground state.", "At its size, the gap in r²SCAN+rVV10 is typically 20 to 40% too narrow, by our tests, and can be under half the real one."]}, "run_times": {"this_property": ["Our DFT code, r²SCAN single point, 2 runs (8 atoms): 10 s (4×4×4 k-mesh) and 17 s (200 k-points) on 4 vCPUs (AMD EPYC).", "Our DFT code, r²SCAN single point with band energies, 2 runs (8 atoms, 5×5×5 k-mesh): 11 s (bands at 3 k-points) and 34 s (bands at 97 k-points) on 4 vCPUs (AMD EPYC).", "Our DFT code, r²SCAN DFPT Γ-point phonons, permittivity and Born charges with their ground state (8 atoms, 200 k-points, further k-points of its own for the field's response): 2.5 min on 16 vCPUs (AMD EPYC).", "pydefect, finite-size charge corrections: 3 s on 4 vCPUs (AMD EPYC)."]}}